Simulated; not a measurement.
{"title": "HF breaking the Si–O back bond of (*O)₃Si(CH₃), with NH₃ as the proton's relay, on amorphous SiO₂ with 4.1 Si–CH₃ per nm², at site 3", "sort": "cleavage of a back bond", "process": "chemical etching, by neutral molecules or atoms in a vacuum, with no ions, light or solvent", "equation": "(*O)₃Si(CH₃) + HF(g) + NH₃(g) → (*O)₂SiF(CH₃) + *OH + NH₃(g)", "notation": "A star marks an atom that is bound to the rest of the solid, a dot a dangling bond, and (g) one molecule or atom in the gas.", "surface": "amorphous SiO₂ with 4.1 Si–CH₃ per nm². The values are those of this slab's site 3 alone, and a glass's other sites can differ widely, even with the same formula.", "molecules": ["HF, hydrogen fluoride", "NH₃, ammonia"], "series": [{"series": "A molecule breaks one of a surface atom's bonds (the etchant: HF; the surface: amorphous SiO₂ with 4.1 Si–CH₃ per nm²; the site: 3; the bond: to *O (a back bond); the atom's end groups: (CH₃); the atom's bonds to the solid: 3)", "what_changes": "the proton's relay", "here": "NH₃"}, {"series": "A molecule breaks one of a surface atom's bonds (the etchant: HF; the proton's relay: NH₃; the atom's end groups: (CH₃); the atom's bonds to the solid: 3; the kind of bond: one to the solid)", "what_changes": "the surface and its site", "here": "amorphous SiO₂ with 4.1 Si–CH₃ per nm²; site 3; (*O)₃Si(CH₃); bond to *O (a back bond)"}], "method": {"slab": "The slab was cut from a glass that the learned potential PET-MAD-S 1.6 quenched from the melt, and that r²SCAN+rVV10 relaxed to zero stress. Its lower part is held, and the cut bonds there are capped with H or OH. That potential chose which silanols to condense, and annealed the top, and r²SCAN+rVV10 then chose among several forms. CH₃ took the place of every silanol's OH, and one Si bears two. For this record DFT relaxed all but the 34 held atoms of the slab's 113 (Si₂₉C₆H₂₄O₅₄), in a periodic cell of 12.05 by 12.04 Å at 91° (1.45 nm²) that is 25 Å high. The cell's sides and the held atoms' places were set beforehand, with our DFT code, another plane-wave PAW code.", "dft": "Plane-wave PAW DFT in VASP 6.6.1, with a cutoff of 500 eV, the Γ point alone, Gaussian smearing of 0.01 eV and a dipole correction. Each gas is one molecule in a box, at the same cutoff. The PAW datasets are VASP's C_GW_new, F_GW_new, H_GW, N_GW_new, O_GW_new and Si, whose projectors are applied in real space on slabs. Structures were converged on r²SCAN+rVV10's own forces, to 0.03 eV/Å unless a doubt says otherwise, by our optimiser, in which a learned potential only chooses the next point. Each energy is then a single point from a fresh start, with its total moment held at a whole number. Where a closed shell on a slab had orbitals that polarise easily, or a narrow gap, a start with opposed moments was tried too, and a triplet if that won, if the gap was narrow or, in r²SCAN+rVV10, if one atom had filled and empty levels close together. A molecule with a small gap was tried at other total moments. Other methods began from r²SCAN+rVV10's moments, and on a slab kept an open shell's total. The lowest state is given, and that search can miss a lower one. The values in HSE06-D3(BJ), rev-vdW-DF2 and RPBE are such single points on r²SCAN+rVV10's structures, and not those methods' own minima or saddles. RPBE has no dispersion term, so can put a state that dispersion binds, as it does a large adsorbed molecule, far too high. Short launches in RPBE start each run, seed its spins, and print the charges of r²SCAN+rVV10's orbitals, which they then hold still. Their energies and forces, of which VASP can warn, aren't used. HSE06's exact exchange is on VASP's coarser grid (PRECFOCK = Fast), which by an estimate puts about 1% of such cases off by 0.02 to 0.05 eV, or over 10% of a small value.", "search": "Paths were searched with the potential PET-MAD (PET-MAD-S 1.6, learned from r²SCAN without spin), with D3(BJ) added. From 3 choices of reacting atoms it relaxed 179 poses with the bonds half made, tried to climb from 26 of them to saddles, and drove the bonds from 16 other starts, and found 33 paths, repeats included. 5 of the lowest paths were then tried in DFT. The record gives one that runs downhill from the gas if there is one, and otherwise the lowest, preferring those without side reactions. Each saddle has a negative curvature in DFT, and was followed down on both sides. A lower path, or another reaction altogether, may exist. Any barrier between the gas and the path's start wasn't searched for in DFT. Beside those counts, a second search from 40 new starts, with another learned potential, offered DFT two further paths. The path that is given came from it. The lowest product was also sought by a second search, from new starts. Adsorbed forms were then sought again, by 236 relaxations on PET-MAD, this time also keeping those in which a proton passes to a base. DFT relaxed none of the new forms.", "clusters": "A value “on a cluster” is the slab's in HSE06-D3(BJ), plus the named method's less HSE06-D3(BJ)'s on CH12FNO3Si2, which is cut from each structure around the reacting atoms, with H on its 5 cut bonds. A gas is its own cluster. Those runs are PySCF's, all-electron and scalar-relativistic (X2C), with density fitting and no counterpoise correction. The functionals are in x2c-TZVPPall with added diffuse functions, and the VV10 and rVV10 terms are evaluated on densities that were converged without them. CCSD(T) is on restricted Hartree–Fock orbitals in x2c-TZVPPall, with a frozen core, and without the empty natural orbitals that MP2 and HSE06 hardly fill. MP2 adds those orbitals and the step to x2c-QZVPPall with diffuse functions, without extrapolating. Whatever the cluster leaves out, such as most of a molecule's binding by dispersion, stays the hybrid's. As a test of the cut, the change from r²SCAN+rVV10 to HSE06-D3(BJ) in the barrier differs by 0.00 eV between cluster and slab, or 1% of that value. In six steps of deposition, ωB97M-V's values on a cluster lay a mean 0.07 eV (6%) from its values on the whole slab in our DFT code, mostly binding more, and 0.19 eV (25%) for one adsorption.", "zero_point_terms": "They are harmonic, from the vibrations of 15 atoms at and around the reacting bonds, with all the others held. DFT's are from central differences of 0.03 Å, which soften the turning of an X–H, so that a free H₂'s or HF's reads up to about 200i cm⁻¹. "}, "known_errors": ["Where 17 saddles from the same search were set against experiments, mostly for small molecules on silicon and metals, r²SCAN+rVV10's energy from the gas was off by 0.38 eV on average (70% of their mean size), and too low in 16. Against seven measured activation energies of eliminations from silanes, halodisilanes and germanes in the gas, r²SCAN+rVV10 with zero-point terms was off by 0.18 eV on average (8%), and missed our mark on the changes between like reactions (0.28 eV off, or about 100% of their mean size). On those molecules ωB97M-V (7%) and CCSD(T) (5%) met our marks. The highest step of one atom's removal didn't predict the measured activation energies of eight whole etches of Si and SiO₂, and missed our mark. Three of those, all by halogens or their atoms, had a stage for which no path to a stable product was found, and the other five were off by 0.8 eV on average (about 80%). These checks, and any counts of repeated searches, are from calculations in our DFT code, another code. The quickest 26 of 28 steps that were searched afresh in both codes had the same sort of outcome, though in one a search found only a part of the path. Their r²SCAN+rVV10 barriers and other energies differed by a mean 0.018 eV (under 2%), and by at most 0.05 eV but for two reaction energies (0.13 and 0.28 eV), whose searches probably found different products. The other 2 weren't compared.", "In a random 44 steps with a whole barrier, a harder search from another seed moved that by a mean 0.04 eV (3%), and lowered no highest saddle by over 0.05 eV, but in two it found only a barrier 0.3 or 0.5 eV (5 or 48%) higher. Of eight with a partial or stray path, it lowered one by 1.05 eV (75% of those barriers' mean). Of 11 with no barrier, it gave a saddle in one. ", "Energies are electronic ones, extrapolated to no smearing, with no zero-point, thermal or entropy terms and no spin–orbit coupling. They hold for this slab and coverage, and the slab's size wasn't varied for this case.", "A lower adsorbed form may still lie nearby. "], "doubts": ["This is one patch of 1.5 nm² of one glass, whose sites differ from each other and from other patches'. It has strained small rings, and hollows about 5 Å deep. Its CH₃ are crowded, so taking one off can also release strain."], "reacting_bonds": {"mechanism_searched": "The reacting Si atom gains F, and the O atom from which it parts gains H. The proton goes by way of NH₃, which takes it and gives up one of its own.", "site_and_mechanism": "by a relay", "bonds_to_form": ["Si74–F114", "N116–H115", "O63–H117"], "bonds_to_break": ["F114–H115", "N116–H117", "Si74–O63"]}, "outcome": "Two saddles were found on the path. The step's largest rise is from the path's end to the products apart.", "values": [{"quantity": "barrier", "definition": "The energy of saddle 2 less that of the adsorbed complex. It's the path's largest rise from a minimum to a later saddle. The path itself starts 0.13 eV above the latter, and no barrier between those two was calculated.", "eV": {"r²SCAN+rVV10": 0.35, "CCSD(T) on a cluster": 0.52, "HSE06-D3(BJ)": 0.53, "rev-vdW-DF2": 0.34, "RPBE": 0.58, "ωB97M-V on a cluster": 0.46}, "agreement": "The slab's 3 methods with dispersion span 0.19 eV, or 54% of r²SCAN+rVV10's value.", "zero_point_term_to_add_eV": {"r²SCAN+rVV10": 0.01}}, {"quantity": "saddle's energy from the gas", "definition": "The energy of saddle 2 less that of the reactants apart. It's negative where the saddle lies below the gas's level.", "eV": {"r²SCAN+rVV10": -0.88, "CCSD(T) on a cluster": -0.55, "HSE06-D3(BJ)": -0.68, "rev-vdW-DF2": -0.86, "RPBE": 0.07, "ωB97M-V on a cluster": -0.66}, "agreement": "The slab's 3 methods with dispersion agree on the sign, and span 0.20 eV, or 23% of r²SCAN+rVV10's value. RPBE, without dispersion, has the opposite sign to r²SCAN+rVV10.", "zero_point_term_to_add_eV": {"r²SCAN+rVV10": 0.17}}, {"quantity": "reverse barrier", "definition": "The energy of saddle 2 less that of the path's end. It's the largest such rise on the way back from the path's end.", "eV": {"r²SCAN+rVV10": 1.53, "CCSD(T) on a cluster": 1.67, "HSE06-D3(BJ)": 1.65, "rev-vdW-DF2": 1.48, "RPBE": 1.98, "ωB97M-V on a cluster": 1.59}, "agreement": "The slab's 3 methods with dispersion span 0.17 eV, or 11% of r²SCAN+rVV10's value.", "zero_point_term_to_add_eV": {"r²SCAN+rVV10": 0.02}}, {"quantity": "largest rise", "definition": "Each method's own largest rise from one state to a later one, between the reactants and the products, among the states that it calculated. In r²SCAN+rVV10 it's from the path's end to the products apart. In r²SCAN+rVV10 its surface after the step lies 0.22 eV above the lowest product found, so a better way to the gas may need up to that much less.", "eV": {"r²SCAN+rVV10": 0.77, "CCSD(T) on a cluster": 0.68, "HSE06-D3(BJ)": 0.77, "rev-vdW-DF2": 0.75, "RPBE": 0.58, "ωB97M-V on a cluster": 0.7}, "agreement": "The slab's 3 methods with dispersion span 0.02 eV, or 3% of r²SCAN+rVV10's value.", "zero_point_term_to_add_eV": {"r²SCAN+rVV10": -0.09}}, {"quantity": "adsorption energy", "definition": "The energy of the adsorbed complex less that of the reactants apart. It's negative where the gas binds, before it reacts. Only places near the reacting sites were searched.", "eV": {"r²SCAN+rVV10": -1.23, "CCSD(T) on a cluster": -1.07, "HSE06-D3(BJ)": -1.21, "rev-vdW-DF2": -1.2, "RPBE": -0.51, "ωB97M-V on a cluster": -1.12}, "agreement": "The slab's 3 methods with dispersion agree on the sign, and span 0.03 eV, or 2% of r²SCAN+rVV10's value. RPBE, without dispersion, has the same sign as r²SCAN+rVV10.", "zero_point_term_to_add_eV": {"r²SCAN+rVV10": 0.16}}, {"quantity": "reaction energy", "definition": "The energy of the products apart less that of the reactants apart. It's negative where the step releases energy. The surface after was relaxed from this path's end, and may not be in its lowest form.", "eV": {"r²SCAN+rVV10": -1.65, "CCSD(T) on a cluster": -1.54, "HSE06-D3(BJ)": -1.56, "rev-vdW-DF2": -1.59, "RPBE": -1.7, "ωB97M-V on a cluster": -1.56}, "agreement": "The slab's 3 methods with dispersion agree on the sign, and span 0.09 eV, or 5% of r²SCAN+rVV10's value. RPBE, without dispersion, has the same sign as r²SCAN+rVV10.", "zero_point_term_to_add_eV": {"r²SCAN+rVV10": 0.06}}, {"quantity": "reaction energy to the lowest product found", "definition": "The same equation's energy, to the lowest product of a separate search over sites and conformers, which a learned potential proposed and DFT relaxed. No path to that product was calculated. This case's series take this value. Its route or site: by a relay. In it Si74 is bonded to F114, O63, O77 and C94; O78 is bonded to H117 and Si71; F114 is bonded to Si74; H117 is bonded to O78.", "eV": {"r²SCAN+rVV10": -1.87, "HSE06-D3(BJ)": -1.81, "rev-vdW-DF2": -1.82, "RPBE": -1.7}, "agreement": "The slab's 3 methods with dispersion agree on the sign, and span 0.06 eV, or 3% of r²SCAN+rVV10's value. RPBE, without dispersion, has the same sign as r²SCAN+rVV10."}, {"quantity": "reaction energy before anything leaves", "definition": "The energy of the path's end less that of the reactants apart.", "eV": {"r²SCAN+rVV10": -2.41, "CCSD(T) on a cluster": -2.22, "HSE06-D3(BJ)": -2.33, "rev-vdW-DF2": -2.34, "RPBE": -1.91, "ωB97M-V on a cluster": -2.25}, "agreement": "The slab's 3 methods with dispersion agree on the sign, and span 0.08 eV, or 3% of r²SCAN+rVV10's value. RPBE, without dispersion, has the same sign as r²SCAN+rVV10.", "zero_point_term_to_add_eV": {"r²SCAN+rVV10": 0.15}}, {"quantity": "desorption energy of what leaves", "definition": "The energy of the products apart less that of the path's end. It includes the surface's relaxation afterwards, and no barrier to it was searched for. In r²SCAN+rVV10 its surface after the step lies 0.22 eV above the lowest product found, so a better way to the gas may need up to that much less.", "eV": {"r²SCAN+rVV10": 0.77, "CCSD(T) on a cluster": 0.68, "HSE06-D3(BJ)": 0.77, "rev-vdW-DF2": 0.75, "RPBE": 0.21, "ωB97M-V on a cluster": 0.7}, "agreement": "The slab's 3 methods with dispersion agree on the sign, and span 0.02 eV, or 3% of r²SCAN+rVV10's value. RPBE, without dispersion, has the same sign as r²SCAN+rVV10.", "zero_point_term_to_add_eV": {"r²SCAN+rVV10": -0.09}}], "rate_constants": {"about": "log₁₀ of rates in s⁻¹ over one saddle at one site, by harmonic transition-state theory. Each takes its method's energies, and r²SCAN+rVV10's quantum vibrations of the atoms that the zero-point terms cover, with those under 50 cm⁻¹ raised to that. The spread is that of the methods with dispersion. It isn't the whole error, since tunnelling, other paths, anharmonic motion and the other atoms' entropy are left out. None is given where a barrier is too low for the theory, or from a molecule that the method binds by under 3kT. They haven't been checked against measurements, and aren't rates of growth or etching.", "tables": [{"of": "From the adsorbed complex over saddle 2. The molecule can desorb instead, so this doesn't rank gases by how readily they react. Another stretch of the step rises by more than this barrier, so the whole step can be slower.", "rates": [{"celsius": 25, "log10_per_second": {"r²SCAN+rVV10": 5.8, "CCSD(T) on a cluster": 2.9, "HSE06-D3(BJ)": 2.8, "rev-vdW-DF2": 5.9, "RPBE": 1.9, "ωB97M-V on a cluster": 3.9}, "spread_in_decades": 3.1}, {"celsius": 250, "log10_per_second": {"r²SCAN+rVV10": 8.3, "CCSD(T) on a cluster": 6.6, "HSE06-D3(BJ)": 6.6, "rev-vdW-DF2": 8.4, "RPBE": 6.0, "ωB97M-V on a cluster": 7.2}, "spread_in_decades": 1.8}, {"celsius": 600, "log10_per_second": {"r²SCAN+rVV10": 9.6, "CCSD(T) on a cluster": 8.6, "HSE06-D3(BJ)": 8.5, "rev-vdW-DF2": 9.6, "RPBE": 8.2, "ωB97M-V on a cluster": 8.9}, "spread_in_decades": 1.1}]}, {"of": "Backwards from the path's end over saddle 2. The molecule can desorb instead, so this doesn't rank gases by how readily they react.", "rates": [{"celsius": 25, "log10_per_second": {"r²SCAN+rVV10": -14.3, "CCSD(T) on a cluster": -16.6, "HSE06-D3(BJ)": -16.2, "rev-vdW-DF2": -13.3, "RPBE": -21.8, "ωB97M-V on a cluster": -15.3}, "spread_in_decades": 3.3}, {"celsius": 250, "log10_per_second": {"r²SCAN+rVV10": -3.2, "CCSD(T) on a cluster": -4.5, "HSE06-D3(BJ)": -4.2, "rev-vdW-DF2": -2.6, "RPBE": null, "ωB97M-V on a cluster": -3.7}, "spread_in_decades": 1.9}, {"celsius": 600, "log10_per_second": {"r²SCAN+rVV10": 2.7, "CCSD(T) on a cluster": 1.9, "HSE06-D3(BJ)": 2.1, "rev-vdW-DF2": 3.0, "RPBE": null, "ωB97M-V on a cluster": 2.4}, "spread_in_decades": 1.1}]}]}, "notes": ["Where two minima follow each other on the path, the saddle between them wasn't located. They can differ in conformation or in bonding."], "states": {"about": "All of these are r²SCAN+rVV10's, unless a key names another method. An atom's number is its place in the cell, and a bonded neighbour is any atom within about 1.3 times the sum of the covalent radii, which at a saddle can be a mere contact. Energies count from the surface before the step, with any arriving gas far away. An imaginary wavenumber is from DFT's curvature along a direction that the optimiser's model gave, so its size is roughly a lower limit. Stiff vibrations are the harmonic ones above 1300 cm⁻¹, of the atoms around the reacting bonds alone. A slab's gap and edges are those of the whole thin slab at its k-points, surface states and underside included, so they aren't the material's own. Where a molecule has no bound empty level, its LUMO is a state of its box. The dipole is the whole cell's, and is positive where its positive end is on top. Bader's charges are from VASP's smooth valence density, in basins that critic2 found, and in tests lay up to 0.23 e from those of our DFT code (about 6% of Si's, and 10% of H's). ", "in_order": [{"state": "the surface before the step", "is": "a minimum", "lengths_Å": {"Si74–O63": 1.66}, "stiff_vibrations_per_cm": [1444, 1447, 3038, 3106, 3180], "bonded_neighbours_Å": {"O63": "Si48 1.63, Si74 1.66", "Si74": "O77 1.61, O78 1.64, O63 1.66, C94 1.84"}, "bader_charges_e": {"O63": -1.62, "Si74": 3.13}, "gap_eV": {"r²SCAN+rVV10": 6.14, "HSE06-D3(BJ)": 6.96}, "band_edges_from_the_vacuum_eV": {"r²SCAN+rVV10": {"highest_filled": -7.25, "lowest_empty": -1.11}, "HSE06-D3(BJ)": {"highest_filled": -7.94, "lowest_empty": -0.98}}, "dipole_e_Å": 0.11, "angles_deg": {"Si74–O63–Si48": 126}}, {"state": "the first arriving gas", "is": "a molecule of HF", "lengths_Å": {"F114–H115": 0.92}, "stiff_vibrations_per_cm": [4055], "bonded_neighbours_Å": {"F114": "H115 0.92", "H115": "F114 0.92"}, "bader_charges_e": {"F114": -0.77, "H115": 0.77}, "homo_lumo_gap_eV": {"r²SCAN+rVV10": 9.72, "HSE06-D3(BJ)": 10.73}}, {"state": "the second arriving gas", "is": "a molecule of NH₃", "lengths_Å": {"N116–H117": 1.01}, "stiff_vibrations_per_cm": [1663, 1665, 3449, 3570, 3574], "bonded_neighbours_Å": {"N116": "H118 1.01, H117 1.01, H119 1.01", "H117": "N116 1.01"}, "bader_charges_e": {"N116": -1.23, "H117": 0.41}, "homo_lumo_gap_eV": {"r²SCAN+rVV10": 6.21, "HSE06-D3(BJ)": 6.75}}, {"state": "the adsorbed complex", "is": "a minimum off the path, the lowest that was found with the gas whole, which may lie at another site", "energy_eV": -1.23, "lengths_Å": {"N116–H115": 1.55, "F114–H115": 0.99, "N116–H117": 1.02, "H117–O63": 2.14, "H119–O38": 2.17}, "bonded_neighbours_Å": {"O38": "Si34 1.64, Si45 1.65", "O63": "Si48 1.63, Si74 1.67", "F114": "H115 0.99", "H115": "F114 0.99", "N116": "H118 1.02, H117 1.02, H119 1.02", "H117": "N116 1.02", "H119": "N116 1.02"}, "bader_charges_e": {"O38": -1.63, "O63": -1.63, "F114": -0.82, "H115": 0.72, "N116": -1.3, "H117": 0.46, "H119": 0.48, "sum over the atoms from the gas": -0.02}, "gap_eV": {"r²SCAN+rVV10": 5.93, "HSE06-D3(BJ)": 6.85}, "dipole_e_Å": -0.32}, {"state": "the path's start", "is": "a minimum", "energy_eV": -1.09, "lengths_Å": {"Si74–F114": 2.9, "N116–H115": 1.47, "O63–H117": 2.65, "F114–H115": 1.02, "N116–H117": 1.02, "Si74–O63": 1.68}}, {"state": "saddle 1", "is": "a saddle", "energy_eV": -1.0, "lengths_Å": {"Si74–F114": 2.16, "N116–H115": 1.25, "O63–H117": 2.62, "F114–H115": 1.17, "N116–H117": 1.02, "Si74–O63": 1.69}, "angles_deg": {"H115–F114–Si74": 116, "O63–Si74–F114": 78, "F114–H115–N116": 178, "H117–N116–H115": 110, "N116–H117–O63": 98, "Si74–O63–H117": 128}, "bonded_neighbours_Å": {"O63": "Si48 1.61, Si74 1.69", "Si74": "O77 1.62, O63 1.69, O78 1.72, C94 1.85, F114 2.16", "F114": "H115 1.17, Si74 2.16", "H115": "F114 1.17, N116 1.25", "N116": "H119 1.02, H117 1.02, H118 1.02, H115 1.25", "H117": "N116 1.02"}, "bader_charges_e": {"O63": -1.62, "Si74": 3.12, "F114": -0.81, "H115": 0.65, "N116": -1.31, "H117": 0.48}, "gap_eV": {"r²SCAN+rVV10": 5.78, "HSE06-D3(BJ)": 6.77}, "dipole_e_Å": -0.26}, {"state": "intermediate 1", "is": "a minimum", "energy_eV": -1.07, "lengths_Å": {"Si74–F114": 1.82, "N116–H115": 1.08, "O63–H117": 2.59, "F114–H115": 1.48, "N116–H117": 1.02, "Si74–O63": 1.71}}, {"state": "intermediate 2", "is": "a minimum", "energy_eV": -0.96, "lengths_Å": {"Si74–F114": 1.73, "N116–H115": 1.02, "O63–H117": 1.69, "F114–H115": 2.46, "N116–H117": 1.06, "Si74–O63": 1.76}}, {"state": "saddle 2", "is": "a saddle", "energy_eV": -0.88, "lengths_Å": {"Si74–F114": 1.66, "N116–H115": 1.02, "O63–H117": 1.43, "F114–H115": 2.63, "N116–H117": 1.13, "Si74–O63": 2.02}, "angles_deg": {"H115–F114–Si74": 133, "O63–Si74–F114": 77, "F114–H115–N116": 94, "H117–N116–H115": 108, "N116–H117–O63": 179, "Si74–O63–H117": 113}, "bonded_neighbours_Å": {"O63": "Si48 1.60, Si74 2.02", "Si74": "O77 1.63, O78 1.71, O63 2.02, F114 1.66, C94 1.89", "F114": "Si74 1.66", "H115": "N116 1.02", "N116": "H115 1.02, H118 1.02, H119 1.02, H117 1.13", "H117": "N116 1.13"}, "bader_charges_e": {"O63": -1.55, "Si74": 3.15, "F114": -0.86, "H115": 0.51, "N116": -1.28, "H117": 0.6}, "gap_eV": {"r²SCAN+rVV10": 5.1, "HSE06-D3(BJ)": 6.03}, "dipole_e_Å": -0.21}, {"state": "the path's end", "is": "a minimum", "energy_eV": -2.41, "lengths_Å": {"Si74–F114": 1.59, "N116–H115": 1.02, "O63–H117": 1.03, "F114–H115": 4.94, "N116–H117": 1.58, "Si74–O63": 4.15}, "bonded_neighbours_Å": {"O63": "H117 1.03, Si48 1.58", "Si74": "F114 1.59, O78 1.61, O77 1.62, C94 1.84", "F114": "Si74 1.59", "H115": "N116 1.02", "N116": "H115 1.02, H118 1.02, H119 1.02", "H117": "O63 1.03"}, "bader_charges_e": {"O63": -1.52, "Si74": 3.15, "F114": -0.85, "H115": 0.43, "N116": -1.27, "H117": 0.67}, "gap_eV": {"r²SCAN+rVV10": 5.87, "HSE06-D3(BJ)": 6.7}, "dipole_e_Å": 0.09}, {"state": "the surface after the step", "is": "a minimum", "lengths_Å": {"Si74–F114": 1.59, "O63–H117": 0.96, "Si74–O63": 4.28}, "stiff_vibrations_per_cm": [1444, 1449, 3036, 3112, 3135, 3842], "bonded_neighbours_Å": {"O63": "H117 0.96, Si48 1.62", "Si74": "F114 1.59, O78 1.61, O77 1.62, C94 1.84", "F114": "Si74 1.59", "H117": "O63 0.96"}, "bader_charges_e": {"O63": -1.46, "Si74": 3.15, "F114": -0.85, "H117": 0.67}, "gap_eV": {"r²SCAN+rVV10": 5.85, "HSE06-D3(BJ)": 6.69}, "band_edges_from_the_vacuum_eV": {"r²SCAN+rVV10": {"highest_filled": -7.09, "lowest_empty": -1.24}, "HSE06-D3(BJ)": {"highest_filled": -7.77, "lowest_empty": -1.08}}, "dipole_e_Å": 0.01}, {"state": "the leaving gas", "is": "a molecule of NH₃", "lengths_Å": {"N116–H115": 1.01}, "stiff_vibrations_per_cm": [1662, 1666, 3449, 3571, 3572], "bonded_neighbours_Å": {"H115": "N116 1.01", "N116": "H115 1.01, H119 1.01, H118 1.01"}, "bader_charges_e": {"H115": 0.41, "N116": -1.22}, "homo_lumo_gap_eV": {"r²SCAN+rVV10": 6.21, "HSE06-D3(BJ)": 6.76}}]}, "structures": {"about": "Positions in Å of the reacting groups and the atoms that hold them, with the vacuum along +z. The minima and saddles are r²SCAN+rVV10's. The slab is periodic in its plane, so two bonded atoms may be printed a cell apart.", "the path's start": "Si48 7.58 2.39 12.05; O63 7.07 2.69 13.56; Si74 7.36 1.78 14.94; O77 6.21 0.66 14.98; O78 8.73 0.88 14.75; C94 7.45 2.63 16.57; F114 4.99 3.35 15.49; H115 4.86 3.83 14.60; N116 4.66 4.57 13.35; H117 5.06 4.10 12.55; H118 3.66 4.67 13.17; H119 5.05 5.50 13.37", "saddle 1": "Si48 7.61 2.41 12.01; O63 7.06 2.73 13.49; Si74 7.21 1.91 14.95; O77 6.13 0.70 15.00; O78 8.60 0.94 14.66; C94 7.62 2.60 16.62; F114 5.48 3.15 15.31; H115 5.08 3.74 14.38; N116 4.65 4.40 13.41; H117 4.97 3.99 12.54; H118 3.64 4.44 13.38; H119 5.00 5.36 13.43", "saddle 2": "Si48 7.61 2.38 12.01; O63 6.94 2.70 13.42; Si74 7.27 1.90 15.25; O77 6.07 0.81 15.01; O78 8.62 1.10 14.58; C94 7.80 1.70 17.05; F114 6.47 3.31 15.61; H115 5.18 5.06 14.12; N116 5.03 4.40 13.37; H117 5.86 3.63 13.40; H118 4.12 3.95 13.50; H119 5.00 4.91 12.48", "the path's end": "Si48 7.48 2.57 12.01; O63 6.75 3.20 13.26; Si74 8.06 0.61 16.24; O77 6.95 0.32 15.09; O78 9.53 0.28 15.66; C94 7.76 -0.29 17.82; F114 7.95 2.16 16.58; H115 4.73 5.21 14.40; N116 4.66 4.72 13.52; H117 5.92 3.79 13.30; H118 3.79 4.21 13.53; H119 4.57 5.44 12.80"}, "run_times": ["search for the lowest product with the learned potential PET-MAD and D3(BJ), 2 runs (115 to 119 atoms): 479 to 707 s each on 16 vCPUs (AMD EPYC, Intel Xeon).", "search for the step's paths with the learned potential PET-MAD and D3(BJ) (119 atoms): 4,009 s on 16 vCPUs (AMD EPYC).", "starts for a second search with the learned potential PET-MAD and D3(BJ) (119 atoms): 348 s on 8 vCPUs (Intel Xeon).", "searches for saddles and their ends with a learned potential, and not DFT (119 atoms): 166 s on one shared H100.", "single points on a second search's paths with the learned potential PET-MAD and D3(BJ) (119 atoms): 239 s on 4 vCPUs (AMD EPYC).", "first guesses at the step's saddles with the learned potential PET-MAD and D3(BJ) (115 atoms): 577 s on 16 vCPUs (AMD EPYC).", "relaxations with a learned potential, and not DFT (115 atoms): 58 s on one shared H100.", "checks of the proposed structures with the learned potential PET-MAD and D3(BJ) (115 atoms): 40 s on 8 vCPUs (AMD EPYC).", "search for adsorbed complexes with the learned potential PET-MAD and D3(BJ), 2 runs (119 atoms): 616 to 651 s each on 16 vCPUs (Intel Xeon).", "single points of a molecule or a capped cluster in HSE06-D3(BJ), ωB97M-V, r²SCAN+rVV10, in a triple-zeta basis, in PySCF, 9 runs (2 to 20 atoms): 8 to 173 s each on 8 vCPUs (AMD EPYC, Intel Xeon).", "CCSD(T) of a molecule or a capped cluster in a triple-zeta basis, with MP2 in a quadruple-zeta one, in PySCF, 4 runs (2 to 14 atoms): 6 to 130 s each on 8 vCPUs (AMD EPYC, Intel Xeon).", "CCSD(T) of a molecule or a capped cluster in a triple-zeta basis, with MP2 in a quadruple-zeta one, in PySCF, 5 runs (16 to 20 atoms): 220 to 733 s each on 16 vCPUs (AMD EPYC)."]}